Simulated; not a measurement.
{"title": "H• breaking the Ge–Ge back bond of (*Ge)₂GeF₂, on Si₀.₅Ge₀.₅(100)-(2×1), with one F on each dimer atom (after 1 F₂)", "sort": "a radical's attack on a back bond", "process": "chemical etching, by neutral molecules or atoms in a vacuum, with no ions, light or solvent", "equation": "(*Ge)₂GeF₂ + H(g) → (*Ge)GeHF₂ + *Ge•", "notation": "A star marks an atom that is bound to the rest of the solid, a dot a dangling bond, and (g) one molecule or atom in the gas.", "surface": "Si₀.₅Ge₀.₅(100)-(2×1), with one F on each dimer atom. It was made from the H-ended face, with F in place of each H. The surface had already been through (*Ge)₂(*SiF)GeF + F₂(g) → (*Ge)₂GeF₂ + *SiF₂. Each earlier step gave the lowest such product that a search found, whatever its barrier.", "molecules": ["H, hydrogen atom"], "series": [{"series": "A radical breaks one of a surface atom's bonds (the surface: Si₀.₅Ge₀.₅(100)-(2×1), with one F on each dimer atom; the site: 1; the bond: to *Ge (a back bond); the atom's end groups: F₂; the atom's bonds to the solid: 2; the atom that the radical attacks: the reacting one; the earlier steps: 1 × F₂)", "what_changes": "the etchant", "here": "H"}, {"series": "A radical breaks one of a surface atom's bonds (the etchant: H; the atom's end groups: F₂; the atom's bonds to the solid: 2; the atom that the radical attacks: the reacting one; the earlier steps: 1 × F₂; the kind of bond: one to the solid)", "what_changes": "the surface and its site, and where an atom has unlike bonds the one that breaks", "here": "Si₀.₅Ge₀.₅(100)-(2×1), with one F on each dimer atom; site 1; (*Ge)₂GeF₂; bond to *Ge (a back bond)"}, {"series": "A radical breaks one of a surface atom's bonds (the etchant: H; the surface: Si₀.₅Ge₀.₅(100)-(2×1), with one F on each dimer atom; the site: 1; the atom's end groups at first: F; the atom that the radical attacks: the reacting one; the kind of bond: one to the solid; the earlier steps' gas: F₂)", "what_changes": "the number of earlier steps on that atom, and where an atom has unlike bonds the one that breaks", "here": "1, (*Ge)₂GeF₂, bond to *Ge (a back bond)"}, {"series": "A radical breaks one of a surface atom's bonds (the etchant: H; the surface: Si₀.₅Ge₀.₅(100)-(2×1), with one X on each dimer atom; the site: atom 52, (*Ge)₂GeX₂; the bond: to *Ge (a back bond); the atom's end groups: X₂; the atom's bonds to the solid: 2; the atom that the radical attacks: the reacting one; the earlier steps: 1 × X₂)", "what_changes": "the halogen X", "here": "F"}], "method": {"slab": "The slab was cut from the bulk crystal, with 7 atomic layers and an H-capped back. The lowest 2 layers and their H are held. For this record DFT relaxed all but the 32 held atoms of the slab's 82 (Ge₂₈Si₂₈H₁₆F₁₀), in a periodic cell of 11.07 by 11.07 Å at 90° (1.22 nm²) that is 25 Å high.", "dft": "Plane-wave PAW DFT, with a cutoff of 570 eV (around which the plane waves fade out), a 2×2 mesh of k-points shifted from Γ by 0.5 and 0.5 of a step, Gaussian smearing of 0.01 eV and a dipole correction. Each gas is one molecule in a box, at the same cutoff. Structures were converged on r²SCAN+rVV10's own forces, to 0.03 eV/Å unless a doubt says otherwise, by our optimiser, in which a learned potential only chooses the next point. Each energy is then a single point with a search for lower electronic states, magnetic ones included. The values in HSE06-D3(BJ), rev-vdW-DF2 and RPBE are such single points on r²SCAN+rVV10's structures, and not those methods' own minima or saddles. RPBE has no dispersion term, so can put a state that dispersion binds, as it does a large adsorbed molecule, far too high.", "search": "Paths were searched with the potential PET-MAD (PET-MAD-S 1.6, learned from r²SCAN without spin), with D3(BJ) added. From 2 choices of reacting atoms it relaxed 80 poses with the bonds half made, tried to climb from 13 of them to saddles, and drove the bonds from 26 other starts, and found 0 paths. The lowest paths, if any, were then tried in DFT. A lower path, or another reaction altogether, may exist. Any barrier between the gas and the path's start wasn't searched for in DFT. Beside those counts, a second search from 32 new starts, with another learned potential, offered DFT no further path. Paths that begin after some other reaction were refused. The lowest product was also sought by a second search, from new starts. Products with no other broken bond were also sought from every side of the bond. The searches for paths gave DFT none of this step. In a further try DFT led the etchant to the bond along 5 open lines, which PET-MAD had helped to choose. On a line, one of the etchant's atoms was held near points 0.2 Å apart while the rest relaxed roughly, and was then let go. Saddles were sought freely from the humps of any line that ended as asked. Of 5 starts, 5 gave the step's new bonds with no other change, and none took the etchant to another atom or bond. The path that is given came from that try.", "clusters": "A value “on a cluster” is the slab's in HSE06-D3(BJ), plus the named method's less HSE06-D3(BJ)'s on H13F2Ge3Si3, which is cut from each structure around the reacting atoms, with H on its 12 cut bonds. A gas is its own cluster. Those runs are the DFT code's, all-electron and scalar-relativistic, with the functionals in x2c-TZVPPall with added diffuse functions, and with no counterpoise correction. CCSD(T) is on restricted Hartree–Fock orbitals, with a frozen core and frozen natural orbitals, in x2c-TZVPPall, and MP2 adds the step to x2c-QZVPPall with diffuse functions, without extrapolating. Whatever the cluster leaves out, such as most of a molecule's binding by dispersion, stays the hybrid's. As a test of the cut, the change from r²SCAN+rVV10 to HSE06-D3(BJ) in the reaction energy differs by 0.02 eV between cluster and slab, or 1% of that value.", "zero_point_terms": "They are harmonic, from the vibrations of 9 atoms at and around the reacting bonds, with all the others held.", "warnings": "The optimiser's points go through the program's interface for dynamics, which can warn of a trajectory's energy whenever the search jumps to an unrelated structure. A real change of electronic state at a given structure shows against its single point, and is then listed as a doubt."}, "known_errors": ["For five abstractions of H from silanes and germane by H or Br atoms in the gas, whose measured activation energies are 0.03 to 0.22 eV, r²SCAN+rVV10 and HSE06-D3(BJ) gave no barrier, and CCSD(T) on r²SCAN+rVV10's paths was 67% too low, so all missed our mark. The highest step of one atom's removal didn't predict the measured activation energies of eight whole etches of Si and SiO₂, and missed our mark. Three of those, all by halogens or their atoms, had a stage for which no path to a stable product was found, and the other five were off by 0.8 eV on average (about 80%).", "In a random 44 steps with a whole barrier, a harder search from another seed moved that by a mean 0.04 eV (3%), and lowered no highest saddle by over 0.05 eV, but in two it found only a barrier 0.3 or 0.5 eV (5 or 48%) higher. Of eight with a partial or stray path, it lowered one by 1.05 eV (75% of those barriers' mean). Of 11 with no barrier, it gave a saddle in one. ", "Energies are electronic ones, extrapolated to no smearing, with no zero-point, thermal or entropy terms and no spin–orbit coupling. They hold for this slab and coverage, and the slab's size wasn't varied for this case.", "A surface that earlier steps prepared may not be in its lowest form. "], "doubts": ["Semilocal DFT spreads an unpaired electron too widely, which usually lowers a radical's barriers, and can remove them.", "The alloy is one random arrangement, with each layer half Ge and every dimer Si–Ge, whereas Ge gathers at a real face.", "Some of these results are doubtful; see the notes after them."], "reacting_bonds": {"mechanism_searched": "The radical binds to the reacting Ge atom, and the bond parts. An attack on the bond's other atom is another step.", "site_and_mechanism": "directly", "bonds_to_form": ["Ge52–H83"], "bonds_to_break": ["Ge52–Ge45"]}, "outcome": "No barrier was found along this path. DFT followed it to the reacted state. It starts 0.06 eV below the reactants apart, with the gas's nearest atom 2.8 Å from one of the surface's. The etchant was led in along one line, and was let go 1.7 Å from the atom at which it was aimed. From any point to a later one the energy rose by no more than 0.01 eV. A free etchant may well be drawn to another atom first.", "values": [{"quantity": "barrier from the path's start to its end", "definition": "No saddle was found, in r²SCAN+rVV10. The other methods didn't test that.", "eV": {"r²SCAN+rVV10": 0.0}}, {"quantity": "reaction energy", "definition": "The energy of the path's end less that of the reactants apart. It's negative where the step releases energy. The product is the minimum in which this path ends, and may not be the lowest.", "eV": {"r²SCAN+rVV10": -1.4, "CCSD(T) on a cluster": -1.3, "HSE06-D3(BJ)": -1.27, "RPBE": -1.33, "ωB97M-V on a cluster": -1.4}, "zero_point_term_to_add_eV": {"r²SCAN+rVV10": 0.2}}], "notes": ["A separate search over sites and conformers found no product of this equation alone that lies more than 0.05 eV below this path's.", "RPBE's values are less sure, since the program warned of the path's end (changed spin)."], "states": {"about": "All of these are r²SCAN+rVV10's, unless a key names another method. An atom's number is its place in the cell, and a bonded neighbour is any atom within about 1.3 times the sum of the covalent radii, which at a saddle can be a mere contact. Energies count from the surface before the step, with any arriving gas far away. Stiff vibrations are the harmonic ones above 1300 cm⁻¹, of the atoms around the reacting bonds alone. Bader's charges are left out where their basins were doubtful, and on a slab with covalent bonds between like atoms, where their signs can mislead. Löwdin's are on another scale, and are too positive by the electrons that their orbitals miss, as their mean shows. Atoms' moments are Hirshfeld's. A slab's gap and edges are those of the whole thin slab at its k-points, surface states and underside included, so they aren't the material's own. Those points omit Γ, so they can overstate even the slab's gap, and serve only to compare states. The dipole is the whole cell's, and is positive where its positive end is on top.", "in_order": [{"state": "the surface before the step", "is": "a minimum", "lengths_Å": {"Ge52–Ge45": 2.44}, "bonded_neighbours_Å": {"Ge45": "Si53 2.38, Si37 2.41, Si40 2.43, Ge52 2.44", "Ge52": "F81 1.72, F76 1.77, Ge44 2.43, Ge45 2.44"}, "loewdin_charges_e": {"Ge45": -0.16, "Ge52": 1.08, "mean of all atoms": 0.04}, "gap_eV": {"r²SCAN+rVV10": 1.47, "HSE06-D3(BJ)": 1.89}, "band_edges_from_the_vacuum_eV": {"r²SCAN+rVV10": {"highest_filled": -7.02, "lowest_empty": -5.55}, "HSE06-D3(BJ)": {"highest_filled": -7.37, "lowest_empty": -5.48}}, "dipole_e_Å": -1.4}, {"state": "the arriving gas", "is": "an atom of H", "bonded_neighbours_Å": {"H83": "none"}, "loewdin_charges_e": {"H83": 0.0, "mean of all atoms": 0.0}, "moments_muB": {"molecule": 1.0, "H83": 1.0}}, {"state": "the path's start", "is": "no minimum, but the outer end of the line along which the etchant was led", "energy_eV": -0.06, "lengths_Å": {"Ge52–H83": 3.61, "Ge52–Ge45": 2.44}}, {"state": "the path's end", "is": "a minimum", "energy_eV": -1.4, "lengths_Å": {"Ge52–Ge45": 3.61}, "stiff_vibrations_per_cm": [2161], "bonded_neighbours_Å": {"Ge45": "Si53 2.37, Si37 2.38, Si40 2.41", "H83": "Ge52 1.52"}, "loewdin_charges_e": {"Ge45": -0.07, "Ge52": 1.14, "H83": 0.0, "mean of all atoms": 0.04}, "moments_muB": {"cell": 1.0, "Ge45": 0.48}, "gap_eV": {"r²SCAN+rVV10": 0.6, "HSE06-D3(BJ)": 0.96}, "dipole_e_Å": -1.15}]}, "structures": {"about": "Positions in Å of the reacting groups and the atoms that hold them, with the vacuum along +z. The minima and saddles are r²SCAN+rVV10's. The slab is periodic in its plane, so two bonded atoms may be printed a cell apart.", "the path's start": "Si37 8.25 5.52 12.41; Si40 11.12 2.78 12.55; Ge44 6.80 1.35 13.93; Ge45 9.71 4.26 13.86; Ge52 8.46 2.62 15.16; Si53 10.55 6.06 15.18; F76 9.71 1.38 15.32; F81 8.18 2.95 16.82; H83 10.76 3.14 17.89", "the path's end": "Si37 8.26 5.54 12.39; Si40 11.10 2.76 12.54; Ge44 6.83 1.35 13.93; Ge45 9.65 4.22 13.80; Ge52 8.19 1.69 15.92; Si53 10.49 5.98 15.15; F76 9.88 1.98 15.53; F81 8.34 -0.01 16.27; H83 7.93 2.43 17.22"}, "notes_on_the_results": {"doubts": ["The program warned of the electronic state or energy of the path's end (changed spin)."]}, "run_times": ["r²SCAN+rVV10 relaxation, with the learned potential PET-MAD choosing the steps, 13 runs (80 to 83 atoms): 39 to 870 s each on 16 vCPUs (AMD EPYC, Intel Xeon).", "r²SCAN+rVV10 single point, with a search for lower electronic states, 15 runs (80 to 83 atoms): 64 to 423 s each on 16 vCPUs (AMD EPYC, Intel Xeon).", "search for the lowest product with the learned potential PET-MAD and D3(BJ), 3 runs (82 to 83 atoms): 207 to 400 s each on 16 vCPUs (AMD EPYC, Intel Xeon).", "r²SCAN+rVV10 relaxation of a molecule in the DFT code, with the learned potential PET-MAD choosing the steps, 2 runs (1 to 2 atoms): 16 to 28 s each on 8 vCPUs (AMD EPYC).", "r²SCAN+rVV10 single point of a molecule in the DFT code, with a search for lower electronic states, 2 runs (1 to 2 atoms): 18 to 33 s each on 8 vCPUs (AMD EPYC).", "relaxations with the learned potential PET-MAD and D3(BJ) (82 atoms): 154 s on 8 vCPUs (AMD EPYC).", "search for the step's paths with the learned potential PET-MAD and D3(BJ), 2 runs (83 atoms): 577 to 2,546 s each on 16 vCPUs (AMD EPYC, Intel Xeon).", "starts for a second search with the learned potential PET-MAD and D3(BJ), 2 runs (83 atoms): 160 to 170 s each on 8 vCPUs (AMD EPYC).", "searches for saddles and their ends with a learned potential, and not DFT, 2 runs (83 atoms): 51 to 128 s each on one shared H100.", "rev-vdW-DF2 single point of a molecule in the DFT code, with a search for lower electronic states (1 atoms): 14 s on 8 vCPUs (AMD EPYC).", "RPBE single point of a molecule in the DFT code, with a search for lower electronic states (1 atoms): 9 s on 8 vCPUs (AMD EPYC).", "HSE06-D3(BJ) single point of a molecule in the DFT code, with a search for lower electronic states (1 atoms): 10 s on 8 vCPUs (AMD EPYC).", "rev-vdW-DF2 single point, with a search for lower electronic states, 4 runs (82 to 83 atoms): 91 to 384 s each on 16 vCPUs (AMD EPYC, Intel Xeon).", "RPBE single point, with a search for lower electronic states, 4 runs (82 to 83 atoms): 85 to 221 s each on 16 vCPUs (AMD EPYC, Intel Xeon).", "HSE06-D3(BJ) single point, with a search for lower electronic states, 3 runs (82 to 83 atoms): 20 to 25 s each on one H200.", "r²SCAN+rVV10 force constants by finite differences in the DFT code, 5 runs (82 to 83 atoms): 623 to 3,378 s each on 16 vCPUs (AMD EPYC, Intel Xeon).", "r²SCAN+rVV10 force constants by finite differences in the DFT code (1 atoms): 32 s on 8 vCPUs (AMD EPYC).", "r²SCAN+rVV10 search for saddles and their ends in the DFT code, with the learned potential PET-MAD choosing the steps (83 atoms): 1,705 s on 16 vCPUs (AMD EPYC).", "search for open lines to the bond with the learned potential PET-MAD and D3(BJ) (83 atoms): 230 s on 16 vCPUs (Intel Xeon).", "r²SCAN+rVV10 search for a direct attack in the DFT code, with the learned potential PET-MAD choosing the steps, 5 runs (83 atoms): 993 to 12,625 s each on 16 vCPUs (AMD EPYC, Intel Xeon).", "first guesses at the step's saddles with the learned potential PET-MAD and D3(BJ) (83 atoms): 263 s on 16 vCPUs (AMD EPYC).", "relaxations with a learned potential, and not DFT (83 atoms): 24 s on one shared H100.", "checks of the proposed structures with the learned potential PET-MAD and D3(BJ) (83 atoms): 11 s on 8 vCPUs (AMD EPYC).", "search for an intact product with the learned potential PET-MAD and D3(BJ) (83 atoms): 451 s on 16 vCPUs (AMD EPYC).", "HSE06-D3(BJ) single point, with a search for lower electronic states (83 atoms): 1,179 s on 16 vCPUs (Intel Xeon 6975P-C).", "single points of a molecule or a capped cluster in HSE06-D3(BJ), ωB97M-V, r²SCAN+rVV10, in a triple-zeta basis, in the DFT code, 3 runs (1 to 21 atoms): 4 to 60 s each on 8 vCPUs (AMD EPYC, Intel Xeon).", "CCSD(T) of a molecule or a capped cluster in a triple-zeta basis, with MP2 in a quadruple-zeta one, in the DFT code, 2 runs (20 to 21 atoms): 92 to 260 s each on 32 vCPUs (Intel Xeon).", "CCSD(T) of a molecule or a capped cluster in a triple-zeta basis, with MP2 in a quadruple-zeta one, in the DFT code (1 atoms): 3 s on 8 vCPUs (AMD EPYC)."]}